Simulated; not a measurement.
{"film": "amorphous In–Ga oxide (In:Ga = 1:1)", "defect": "an oxygen vacancy", "method": "Plane-wave PAW DFT in VASP 6.6.1, with the potentials In_d, Ga_d_GW, Zn, O and H, at 450 eV, in a periodic amorphous cell of about 72 metal atoms, made self-consistent at the one k-point (¼, ¼, ¼). Each run begins with a rough one in PBEsol, which in a charged cell gives a BRMIX warning, as it starts from neutral atoms. Every run is a single point at a structure that r²SCAN relaxed in our DFT code, in a cell that a learned potential had quenched. A defect's structure is a minimum from a search about one site. It needn't be the lowest there, nor its charge the stable one. The cell has one defect for about 100 O, and a uniform background cancels any charge. Its O are matched to the perfect film's by the least movement, which also names any vacant site, and a distance from the defect is from the nearest of that site and its H. r²SCAN and LAK are meta-GGAs, and HSE06 is a screened hybrid. A quadrupole coupling, as NMR sees it, is C_Q = eQV_zz/h, where V_zz is the largest principal value in size of the electric field gradient at the nucleus, with the atoms at rest and no spin. η is that tensor's asymmetry, from 0 to 1, and near 1 the sign of C_Q means little. Q is 2.85783 for ²H, −25.58 for ¹⁷O, 772 for ¹¹⁵In, 107 for ⁷¹Ga and 122 for ⁶⁷Zn, in mb (Pyykkö, Mol. Phys. 116, 1328, 2018), the last good to 8%. The cores are frozen, so their polarisation is left out. The atoms described are any H, any hydroxyl's O, the nearest metal to any H on metal and, where electrons are trapped, the nearby metal or pair of metals whose spheres gain most s electrons in r²SCAN. Beside an H, those must also match the metals that hold the electrons in our DFT code. If that leaves no O or no metal, the most changed one is added, which is that within 4 Å whose 1s level the defect moves most, up or down. In, Ga and Zn count as bonded to O within 2.65, 2.35 and 2.5 Å, and to H within 2.45, 2.2 and 2.25, and H to O within 1.3.", "film's_making": "The film is modelled by 8 cubic, periodic and stoichiometric cells of 180 atoms, with no surface and no hydrogen of their own. A learned potential cooled each from a melt, at 10 K/ps from 1,900 to 700 K, at no pressure. r²SCAN relaxed the cells to zero pressure, though a cube keeps a shear stress of about 1 GPa, and aged them: it put a vacancy (neutral, and +2) or a proton at each O, or a hydride beside each metal atom, relaxed, undid that and relaxed again, and kept any form that was over 0.04 eV lower with no O–O or metal–metal bond. A wider search can still find lower ones. A sputtered or ALD film isn't made so, and its structure may differ.", "known_errors": "Against PySCF's r²SCAN with all electrons in 11 small molecules, the gradients at In, Ga and Zn were on average 10 to 12% too small with the usual potentials, and 2 to 4% with semicore ones, which free the next s and p shells. With either they were about 4% too small at O, and 3% too large at H. In four cells of amorphous InGaZnO₄, semicore potentials raised In's by 10%, Ga's by 9% and Zn's by 4%. No value here is corrected for that. In five defects' cells with the usual potentials, a cutoff of 600 eV or four k-points moved an element's in r²SCAN by under 1% on average. No larger cell was tried, and no second code has repeated a film.", "lab_check": "Against seven measured couplings of Zn, Ga and O in crystalline oxides and hydroxides, r²SCAN's median miss was 20%, which misses our bar of 15%, LAK's 20% and HSE06's 18%. r²SCAN's were 20 to 26% too small at three Ga, 43% at the one Zn, and up to 17% too large at three O. With semicore potentials, which we tried afterwards, its median miss was 18%. We found none at In or H, or in a film.", "series": "Quadrupole couplings: oxygen vacancies in amorphous In–Ga oxide (In:Ga = 1:1)", "cell": {"name": "cell 1, site 163", "atoms_with_no_defect": "In36 Ga36 O108", "side_Å": 13.14, "film's_density_g/cm³": 6.02}, "charge": "0", "metals_about_the_vacant_site_in_the_perfect_film": "Ga3", "atoms_within_4_Å_of_the_defect_or_described_below,_by_their_numbers_in_this_cell,_xyz_in_Å": "the vacant site: 0.00 0.00 0.00; Ga 53: -0.85 0.50 -1.15; Ga 42: 0.39 1.47 0.80; Ga 46: 1.59 -1.85 -0.60; O 150: 2.51 -0.34 0.16; O 109: 0.42 0.56 -2.52; O 153: 0.95 -2.42 1.05; O 96: 0.10 -2.34 -1.56; O 169: 1.31 1.01 2.39; O 166: -2.27 -0.57 -1.75; O 165: 1.29 2.63 -0.40; O 136: -1.13 2.21 1.72; In 3: 1.94 -0.94 2.15; O 110: -1.76 2.23 -1.24; O 75: -1.79 -1.35 2.21; Ga 48: 1.47 2.05 -2.14; In 7: -2.07 0.66 2.70; In 8: -3.36 -1.22 -0.08; O 144: -3.50 0.68 0.89", "nuclei": [{"nucleus": "¹⁷O of atom 150", "is": "the most changed O within 4 Å", "neighbours_(and_how_many_O_each_metal_has)": "Ga at 1.92 Å (4 O), In at 2.12 Å (5 O), In at 2.15 Å (5 O)", "from_the_defect_Å": 2.53, "in_the_perfect_film": "Ga at 2.02 Å (5 O), In at 2.07 Å (5 O), In at 2.10 Å (5 O)", "moved_from_there_Å": 0.3, "in_the_perfect_film_in_r²SCAN": {"C_Q_MHz": 3.8, "η": 0.84}, "C_Q_MHz": {"r²SCAN": 3.92, "LAK": 3.79, "HSE06": 4.05}, "η": {"r²SCAN": 0.91, "LAK": 0.92, "HSE06": 0.9}}, {"nucleus": "⁷¹Ga of atom 53", "is": "a metal with a share of the trapped electrons", "neighbours": "O at 1.87, 1.87 and 1.96 Å; nearest metal Ga at 2.50 Å", "from_the_defect_Å": 1.51, "in_the_perfect_film": "O at 1.82, 1.83, 1.84 and 1.89 Å; nearest metal Ga at 2.99 Å", "moved_from_there_Å": 0.36, "s_electrons_gained_in_r²SCAN": 0.1, "in_the_perfect_film_in_r²SCAN": {"C_Q_MHz": -13.8, "η": 0.41}, "C_Q_MHz": {"r²SCAN": -18.9, "LAK": -20.7, "HSE06": -20.0}, "η": {"r²SCAN": 0.9, "LAK": 0.83, "HSE06": 0.88}}, {"nucleus": "⁷¹Ga of atom 42", "is": "a metal with a share of the trapped electrons", "neighbours": "O at 1.89, 1.90 and 1.92 Å; nearest metal Ga at 2.50 Å", "from_the_defect_Å": 1.72, "in_the_perfect_film": "O at 1.85, 1.86, 1.88 and 1.90 Å; nearest metal Ga at 3.06 Å", "moved_from_there_Å": 0.24, "s_electrons_gained_in_r²SCAN": 0.08, "in_the_perfect_film_in_r²SCAN": {"C_Q_MHz": -15.3, "η": 0.34}, "C_Q_MHz": {"r²SCAN": 14.6, "LAK": 15.0, "HSE06": 15.0}, "η": {"r²SCAN": 0.79, "LAK": 0.81, "HSE06": 0.8}}], "other_atoms_within_4_Å": {"columns": "the atom (and its neighbours), its distance from the defect in Å, C_Q in MHz in the perfect film in r²SCAN, the same here in r²SCAN, LAK and HSE06, and η here in r²SCAN", "rows": ["Ga 46 (4 O, was 5 O) 2.51 16.0 27.3 27.3 28.2 0.53", "O 109 (InGa2) 2.62 4.38 4.48 4.15 4.68 0.31", "O 153 (In2Ga) 2.80 4.98 -4.02 -3.73 4.23 0.97", "O 96 (In2Ga) 2.82 5.28 -4.66 -4.46 -4.81 0.97", "O 169 (In2Ga) 2.90 4.81 5.57 5.26 5.76 0.35", "O 166 (InGa2) 2.92 6.31 6.14 5.76 6.34 0.59", "O 165 (InGa2) 2.96 5.97 5.79 5.39 6.01 0.40", "O 136 (InGa2) 3.02 5.80 5.83 5.54 5.98 0.23", "In 3 (5 O) 3.05 266 266 262 280 0.47", "O 110 (Ga3) 3.10 6.69 6.60 6.24 6.80 0.55", "O 75 (In3) 3.14 4.43 4.12 3.82 4.37 0.35", "Ga 48 (4 O) 3.30 14.6 12.8 12.9 13.3 0.39", "In 7 (5 O) 3.47 -205 -201 -200 -215 0.70", "In 8 (5 O) 3.58 82 71 70 73 0.79", "O 144 (In3Ga) 3.68 -1.78 -1.92 -1.82 -2.00 0.71"]}, "run_times": ["r²SCAN ground state, with core levels and field gradients, in VASP, 2 runs (179 to 180 atoms): 489 to 832 s each on 16 vCPUs (AMD EPYC, Intel Xeon).", "LAK ground state, with core levels and field gradients, in VASP (179 atoms): 1,090 s on 16 vCPUs (AMD EPYC).", "HSE06 ground state, with core levels and field gradients, in VASP (179 atoms): 4,069 s on 16 vCPUs (AMD EPYC)."]}